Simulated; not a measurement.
{"material": "amorphous Si₇₈B₁₂Al₁₀ oxynitride with 20% N", "nominal_atomic_percent": {"Al": 3.68, "B": 4.41, "N": 12.64, "O": 50.57, "Si": 28.7}, "how_its_cells_were_made": "The learned potential PET-MAD-S 1.6 cooled 6 melts of about 100 atoms (starting temperature 4300 to 4500 K) at 120 K/ps, with its pressure corrected to DFT's, to 45% of their starting temperature, and then to 300 K in a few ps. VASP, in r²SCAN+rVV10 without spin, then relaxed each glass's atoms and volume at 0 K. Springs kept the hot anions from pairing. So fast a quench leaves more disorder than a real glass has, and the composition may really crystallise or unmix.", "caution": "Some of these results are doubtful; see the notes after them.", "cells": 6, "density": {"method": "The volume that VASP's r²SCAN+rVV10 gave after the learned potential's quench.", "known_error": "It was 4% from the measured density (root mean square) in 45 oxide glasses and dense films.", "g_per_cm3": 2.37}, "thermal_conductivity": {"method": "Calculated by the harmonic theory of Allen and Feldman, in r²SCAN+rVV10 without spin, by our plane-wave PAW DFT code. That relaxed each cell's atoms again at its volume, to 0.003 eV/Å, and found its force constants by perturbation theory, at 500 eV and Γ. They were interpolated to 4×4×4 wavevectors, with the long-ranged forces of the Born charges. A mode's diffusivity sums its couplings to the others by the heat flux, and we gave that sum's delta function a Gaussian's standard deviation of 1.6 to 1.7 meV, which is four spacings of the lower half of the modes. The modes have Bose–Einstein statistics, and the structure is frozen at every temperature. Anharmonicity, the long free paths of sound waves, any electrons' heat and a film's interfaces are left out.", "known_error": "It usually reads low, and it failed its check on films. For about 55 bulk oxide glasses at room temperature, it gave a median 0.8 of the measured value, and 0.65 to 1.1 for eight in ten. About a quarter of those were measured as diffusivities, which we multiplied by our own heat capacities. For 19 oxide and nitride films the median was 0.8 too, but that range was 0.5 to 1.6, and it predicted the changes between one laboratory's films no better than assuming none. In–Zn and In–Ga–Zn oxides read 0.45 to 0.75, and no oxide of Hf or Zr could be checked. Other temperatures are nearly unchecked, and the cold values can be much lower still, as Si₃N₄'s was at 100 K.", "numerical_tests": "In tests on three to fourteen oxide cells each, other k-points, a higher cutoff or HSE06 moved the value at 300 K by under 2%. Twice the atoms moved Al₂O₃'s by 2%, and SiO₂'s by −1 ± 8%. VASP's force constants, with our own sum, agreed within 3% in two cells.", "cautions": ["Some of these results are doubtful; see the notes after them."], "at_300_k_w_per_m_k": 0.923, "its_standard_error_over_the_cells": 0.02, "by_cell_at_300_k_w_per_m_k": {"1": 0.935, "2": 0.938, "3": 0.894, "4": 0.983, "5": 0.947, "6": 0.84}, "thermal_diffusivity_at_300_k_mm2_per_s": 0.524, "by_temperature_w_per_m_k": {"100 K": 0.419, "150 K": 0.608, "200 K": 0.745, "250 K": 0.846, "300 K": 0.923, "400 K": 1.03, "500 K": 1.1, "600 K": 1.14}, "notes_on_the_results": {"cautions": ["In cell 2, some interpolated modes away from Γ are imaginary, and are left out."]}}, "minimum_thermal_conductivity": {"method": "Cahill and Pohl's formula, for comparison, with the speeds of sound from Voigt's averages of VASP's r²SCAN+rVV10 elastic constants. For those a learned potential proposed how the ions follow a strain.", "known_error": "For about 75 oxides and nitrides, the value at 300 K was a median 1.0 times the measured one, and 0.7 to 1.6 for eight in ten. Such cells' Young's moduli average about a fifth under the measured ones, so the speeds are probably a tenth low.", "longitudinal_and_transverse_speeds_km_per_s": [6.58, 3.9], "at_300_k_w_per_m_k": 1.2, "at_high_temperature_w_per_m_k": 1.4}, "thermodynamics": {"method": "Our harmonic sums over the same r²SCAN+rVV10 modes of our DFT code, at constant volume.", "known_error": "They weren't checked against measurements. They leave out anharmonicity, expansion, the glass transition and the configurational entropy.", "heat_capacity_j_per_g_k": {"100 K": 0.243, "150 K": 0.397, "200 K": 0.531, "250 K": 0.645, "300 K": 0.743, "400 K": 0.891, "500 K": 0.993, "600 K": 1.06}, "vibrational_entropy_at_300_k_j_per_k_and_mole_of_atoms": 12.9, "zero_point_energy_mev_per_atom": 108.0}, "vibrations": {"method": "Our sums over the same harmonic r²SCAN+rVV10 modes and Allen–Feldman diffusivities of our DFT code, with the cells pooled. A participation ratio is 1 where all atoms share a mode's energy equally.", "known_error": "They weren't checked against measurements. In four cells of various glasses, VASP's wavenumbers agreed within about 5 cm⁻¹ (root mean square). So small a cell describes the lowest band poorly, and overstates a localised mode's participation ratio.", "columns": ["per cent of the modes", "their mean diffusivity in mm²/s", "per cent of the conductivity at 300 K", "their mean participation ratio at Γ", "per cent of the infrared intensity at Γ, by the Born charges of every cell"], "by_wavenumber_per_cm": {"0 to 100": [4.2, 1.015, 13.9, 0.43, 0.1], "100 to 200": [10.9, 0.753, 25.8, 0.48, 0.3], "200 to 300": [11.9, 0.608, 21.3, 0.46, 1.1], "300 to 400": [12.9, 0.488, 16.6, 0.48, 4.0], "400 to 500": [10.8, 0.375, 9.3, 0.44, 7.6], "500 to 600": [6.4, 0.323, 3.9, 0.37, 3.4], "600 to 700": [6.7, 0.338, 3.5, 0.32, 3.8], "700 to 800": [7.5, 0.279, 2.6, 0.31, 6.5], "800 to 900": [6.1, 0.151, 0.9, 0.2, 10.5], "900 to 1000": [5.7, 0.135, 0.6, 0.13, 17.9], "1000 to 1100": [7.3, 0.21, 0.8, 0.19, 21.2], "1100 to 1200": [5.5, 0.265, 0.6, 0.18, 11.5], "1200 to 1300": [2.2, 0.166, 0.1, 0.08, 4.3], "1300 to 1400": [0.9, 0.097, 0.0, 0.04, 2.6], "1400 to 1500": [0.6, 0.085, 0.0, 0.03, 2.8], "1500 to 1600": [0.2, 0.047, 0.0, 0.02, 0.9], "1800 to 1900": [0.1, 0.049, 0.0, 0.02, 0.7], "1900 to 2000": [0.1, 0.048, 0.0, 0.02, 0.4], "2000 to 2100": [0.1, 0.026, 0.0, 0.02, 0.4]}}, "dielectric_response": {"method": "Perturbation theory in r²SCAN+rVV10 by our DFT code, on a shifted 2×2×2 mesh, with the ions' part from the harmonic modes at Γ. One soft mode can dominate that part in a cell, so these are medians over every cell.", "known_error": "These weren't themselves checked against measurements. In 356 oxide cells both constants were a median 2% above those of a method in VASP, whose static constant erred by about 25% against measured oxides. That one was 1.6 to 1.8 times too high for five of nine films with much La or Zr, and only 0.4 to 0.6 of the four highest measured constants, those of Nb₂O₅, SrTa₂O₆, LaLuO₃ and a bismuth borate.", "electronic_dielectric_constant": 2.5, "static_dielectric_constant": 4.72, "mean_born_charges_e": {"Al": 2.68, "B": 2.0, "N": -1.97, "O": -1.69, "Si": 3.19}}, "notes_on_the_results": {"caution": ["In these cells, as last relaxed in r²SCAN+rVV10 by our DFT code, boron has only two neighbours within 2 Å at 4 of 26 sites. The learned potential's fast quench often leaves such atoms, which a real glass needn't have. In r²SCAN+rVV10, cells with them typically have a harmonic mode at 1,800 to 2,100 cm⁻¹, which cells without them lack."]}, "run_times": ["r²SCAN+rVV10 relaxation, perturbation theory with a field and Allen–Feldman sums in our DFT code, 6 runs (98 to 103 atoms): 331 to 576 s each on 16 vCPUs (AMD EPYC, Intel Xeon)."]}